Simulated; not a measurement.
{"formula": "Ba3Zn2In3", "space_group": "Cmcm", "property": "orbital make-up of the electronic states", "method": {"name": "r²SCAN, with Löwdin's projections of the states", "program": "our DFT code", "known_error": "In our tests on 61 crystals, our DFT code and VASP agreed within 0.05 eV on a centre and 1 point on a share nine times in ten, but another choice of orbitals often changes a share by 10 to 60% of itself, and typically moves a centre by 0.1 eV, or by 0.3 for an early metal's d and 0.7 for a metal's p."}, "notes": ["Our DFT code projects the states on free atoms' orbitals, made orthogonal by Löwdin's method, and our own script averages over energy, so counts and shares are approximate.", "A shell's centre is the mean energy of the middle 80% of its filled states, over all its element's atoms, and its marks are the means around their 10% and 90% points. Its count includes its share of the bonds, so a formally empty shell has one too.", "In our tests against measurement (in arXiv:1505.05245 and arXiv:2007.11150), r²SCAN put the d states of Zn and Cd 1.6 to 3.2 eV too high.", "Energies are from the Fermi level, and states are counted down to −17 eV. A shell may have gaps between its marks, so its centre is a mean and needn't be a level. Weight in a distant band can pull a mark far out, and the centre too.", "Densities of states are of both spins, and are converged to about 5%, except beside narrow peaks and in dips. Those at the Fermi level are averaged over about 0.1 eV, so beside a steep edge they take in its tail.", "The rest of the states lies in shells that aren't named, such as most elements' outer s, or in no orbital, as between the atoms. Most metals' empty p shells aren't projected on, so their neighbours' counts and shares take in part of that weight.", "The empty d shell of Ba is projected on for the shares, and not for the counts.", "The d shell of Ba is wide enough to take in part of the neighbours' states, so its weight at the Fermi level can be too high.", "These states are calculated without spin–orbit coupling, which would split Ba 5p and In 5p."], "caution": "The crystal's structure or ground state is in some doubt; see the notes after the results.", "values": {"filled_shells": {"Ba 5p": {"electrons_per_atom": 6.0, "centre_eV": -13.96, "lower_mark_eV": -14.3, "upper_mark_eV": -13.8}, "Zn 3d": {"electrons_per_atom": 10.0, "centre_eV": -7.16, "lower_mark_eV": -7.3, "upper_mark_eV": -7.1}, "In 5s": {"electrons_per_atom": 1.6, "centre_eV": -5.17, "lower_mark_eV": -7.0, "upper_mark_eV": -2.4}, "In 5p": {"electrons_per_atom": 3.1, "centre_eV": -1.44, "lower_mark_eV": -5.7, "upper_mark_eV": -0.2}}, "states_at_the_fermi_level_per_eV_per_atom": 0.67, "mean_states_per_eV_per_atom_in_ranges_from_the_fermi_level": {"−1.5 to 0 eV": 0.68, "−0.3 to 0 eV": 0.72, "0 to 0.3 eV": 0.75, "0 to 1.5 eV": 0.58}, "shares_at_the_fermi_level_percent": {"In 5p": 50, "Ba 5d": 39, "In 5s": 2, "the rest": 9}, "states_at_the_fermi_level_per_eV_per_atom_of_its_element": {"Ba 5d": 0.7, "Zn 3d": 0.012, "In 5s": 0.029, "In 5p": 0.88}}, "structure": {"cell": {"a": 5.128, "b": 11.85, "c": 16.9}, "sites": [["Ba", "4c", 0, 0.0943, 0.25], ["Ba", "8f", 0, 0.3974, 0.1058], ["Zn", "8f", 0, 0.3007, 0.5978], ["In", "4c", 0, 0.7929, 0.25], ["In", "8f", 0, 0.119, 0.0366]], "relaxed_in": "r²SCAN", "starting_structure": "a guess, made by putting other elements into a known structure and scaling its cell"}, "ground_state": {"method": "r²SCAN", "program": "our DFT code", "energy_above_hull_meV_per_atom": 57, "magnetic_order": "none"}, "notes_on_the_results": {"notes": ["Within 1.5 eV of the Fermi level the density of states, per eV and atom and averaged over about 0.1 eV, is highest (1.11) at +1.20 eV. Within 1.5 eV of the Fermi level it is lowest (0.16) at +0.85 eV.", "The remaining notes are on the crystal's structure and ground state.", "Another structure of this formula, one from Alexandria in space group Cmcm too but with its atoms arranged differently, lies 15 meV per atom below the crystal."]}, "run_times": {"this_property": ["Our DFT code, r²SCAN single point with density of states, 2 runs (16 atoms, 192 k-points, 784-point k-mesh for the density of states): 1.7 to 1.9 min each on 16 vCPUs (Intel Xeon).", "Of these, the runs added for the analysis of the shells (methods run: r²SCAN) used 30 vCPU-minutes.", "Of these, the runs added for the analysis of the Fermi level (methods run: r²SCAN) used 27 vCPU-minutes.", "A calculation may also rest on runs that weren't added for it."]}}